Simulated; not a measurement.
{"formula": "Nd2Pt2O7", "space_group": "Fd-3m", "property": "large polarons", "method": {"name": "r²SCAN, by Fröhlich's model and Feynman's solution of it, from the band masses, the Born charges and the vibrations at Γ", "program": "our DFT code", "known_error": "In our tests on six simple semiconductors and halides, the electrons' coupling lay within 20% of the value that follows from measurements in five (listed by Devreese, arXiv:cond-mat/0004497) and was half of it in CuCl (whose measured phonon we took from memory), and holes, edges of d or f bands and compounds of Pb, Bi or Po weren't tested; none of those tests used our PAW files with 4f in the core."}, "notes": ["Spin–orbit coupling is left out. Where an edge is made of the levels of Pt, other than s levels, it can change that carrier's mass severalfold, and the other values change with the mass.", "With 4f held in the core, the band edges are those of the other electrons, and the real crystal may have a 4f level between them.", "Masses are in electron masses, at the polar phonons' energy from each band edge, and α is the Fröhlich coupling. The model leaves out short-range forces, which can trap a carrier whatever its α.", "The remaining notes are on the crystal's structure and ground state.", "Nd is calculated as trivalent, with its 4f electrons held in the core, so their moment and levels are left out. Its PAW file is pslibrary's, regenerated with an added f projector that was set by agreement with VASP.", "In our tests on compounds of Rh, Ir, Pd, Pt or Au with oxygen or a halogen, the gap in r²SCAN was typically 30 to 50% narrower than HSE06's, which may itself be too wide.", "The ground state's values with spin–orbit coupling are our DFT code's without it, plus the changes that VASP finds in r²SCAN, since our DFT code can't add it with our PAW files that hold 4f electrons in the core."], "caution": "Some of these results are doubtful; see the notes after them.", "values": {"electron_frohlich_coupling": 1.64, "electron_polaron_binding_meV": 67, "electron_polaron_mass_m_e": 1.4, "hole_frohlich_coupling": 2.06, "hole_polaron_binding_meV": 85, "hole_polaron_mass_m_e": 2.4, "mean_longitudinal_polar_phonon_meV": 40}, "structure": {"origin_choice": 2, "cell": {"a": 10.428}, "sites": [["Nd", "16c", 0, 0, 0], ["Pt", "16d", 0.5, 0.5, 0.5], ["O", "8a", 0.125, 0.125, 0.125], ["O", "48f", 0.4161, 0.125, 0.125]], "relaxed_in": "r²SCAN", "starting_structure": "a measured one from the Crystallography Open Database"}, "ground_state": {"method": "r²SCAN", "program": "our DFT code", "energy_above_hull_meV_per_atom": 0, "magnetic_order_without_4f_moments": "none"}, "notes_on_the_results": {"notes": ["ε∞ is 6.77 and ε₀ is 15.4, and 1/ε∞ − 1/ε₀, as a mean over directions, is 0.0829. The longitudinal polar modes that screen most lie between 15 and 79 meV. One mean stands for them only roughly.", "Electrons, at Γ: the conductivity mass is 1.0, and α uses ⟨√m⟩² = 1.0, over 2 bands. Summed over the polar modes, α is 1.64, and with a mean phonon of 40 meV the length √(ħ/2mω) is 9.6 Å. The polaron is bound by 67.3 meV, and its mass is 1.4. The bands' mixing, which is left out, would make the polaron heavier.", "Holes, at X: the conductivity mass is 1.6, and α uses ⟨√m⟩² = 1.6, over 2 bands. Summed over the polar modes, α is 2.06, and with a mean phonon of 40 meV the length √(ħ/2mω) is 7.7 Å. The polaron is bound by 85.1 meV, and its mass is 2.4. The bands' mixing, which is left out, would make the polaron heavier.", "With so narrow a calculated gap, ε∞ and a light band's mass can be far off, and the polarons' values with them."]}, "run_times": {"this_property": ["Our DFT code, r²SCAN DFPT Γ-point phonons, permittivity and Born charges with their ground state (22 atoms, 4×4×4 k-mesh, 4×4×4 k-mesh for the field's response in a reduced basis): 6.3 min on 16 vCPUs (AMD EPYC).", "Our DFT code, r²SCAN single point with band energies, 2 runs (22 atoms, 3×3×3 k-mesh): 9 s (bands at 56 k-points) and 11 s (bands at 49 k-points) on 16 vCPUs (AMD EPYC).", "Together these used 1.8 vCPU-hours."]}}